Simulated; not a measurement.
{"series": "Knocking Si, kicked with any ligands of its own, off a rearranged form of amorphous Si₃N₄ with NH₂ and NH, along the normal, after a modification (8 in the cell, or 6.9 per nm²)", "what_changes": "the modifier, and with it the site", "about": "These values are gathered from the members' own records, and the series may have further members that aren't given here. A pair of members is compared in the methods that have both. The methods disagree on it if two put it in opposite orders, each by more than any stated margin, and it's otherwise too close to tell if one is within that margin. Signs are counted likewise. A percentage is null where the mean size is within the margin. Agreement between methods doesn't show that they're right.", "quantities": [{"quantity": "the least kick that takes it off, in eV", "methods_and_checks": ["Molecular dynamics in r²SCAN in VASP, on few k-points, with each threshold found to within 3%. Where surfaces are compared, each has one site, chosen for its few bonds to the host, and beside a foreign atom if any is. It needn't be the easiest site. A group's atoms all get the same velocity, and the threshold for a recoil of just one of them could be quite different. A sample was searched again in other functionals. Three thresholds in r²SCAN were checked against electron-beam damage. A threshold's largest part is the energy to free an atom, which was checked by 24 elements' cohesive energies, without zero-point or spin–orbit terms. In r²SCAN those are a mean of 0.36 eV (6%) off, and the differences between elements 0.51 eV (25%), of which 94% have the right sign. The three thresholds meet the marks that were set beforehand, and those differences miss theirs, of 20%. Neither check has a surface of this sort, so it's unchecked."], "members": [{"member": "added HCl: SiCl₂ from atom 59, with 2 bonds to N", "note": "SiCl leaves. A weaker kick tears the group apart, so this doesn't show how strongly its leading atom is held. Its own record lists doubts.", "r²SCAN": 27.6}, {"member": "added HF: SiF₂(NH₂)(NH₃) from atom 102, with 1 bond to N", "note": "SiF₂(NH₂)₂(NH₃) leaves. Its own record lists doubts.", "r²SCAN": 7.77}]}, {"quantity": "the frozen removal energy, in eV", "methods_and_checks": ["In VASP, on few k-points. The energy to take the kicked atoms far away with every atom frozen, theirs and the slab's, as single points on the r²SCAN structure. The slab and the free atoms are each neutral, and each the lowest that a few starting spins led to. The other methods start from r²SCAN's electronic states, and only rVV10 has long-range dispersion. Nothing relaxes, so it's more than a desorption energy. It can't be measured."], "members": [{"member": "added HCl: SiCl₂ from atom 59, with 2 bonds to N", "note": "Its own record lists doubts.", "r²SCAN": 8.35, "r²SCAN+rVV10": 8.83, "PBEsol": 8.46, "RPBE": 6.88, "HSE06": 8.19}, {"member": "added HF: SiF₂(NH₂)(NH₃) from atom 102, with 1 bond to N", "note": "Its own record lists doubts.", "r²SCAN": 5.8, "r²SCAN+rVV10": 6.12, "PBEsol": 5.95, "RPBE": 4.9, "HSE06": 5.67}], "agreement": {"margin": 0.1, "all methods": {"on_each_member's_sign": {"agree": 2, "disagree": 0}, "on_each_pair's_order": {"agree": 1, "disagree": 0}}, "r²SCAN+rVV10 against r²SCAN": {"on_each_member's_sign": {"agree": 2, "disagree": 0}, "on_each_pair's_order": {"agree": 1, "disagree": 0}, "mean_difference": 0.4, "mean_absolute_difference_as_percent_of_the_mean_size": 5.7, "mean_absolute_difference_in_changes_between_members_as_percent_of_their_mean_size": 6.3}, "PBEsol against r²SCAN": {"on_each_member's_sign": {"agree": 2, "disagree": 0}, "on_each_pair's_order": {"agree": 1, "disagree": 0}, "mean_difference": 0.13, "mean_absolute_difference_as_percent_of_the_mean_size": 1.8, "mean_absolute_difference_in_changes_between_members_as_percent_of_their_mean_size": 1.6}, "RPBE against r²SCAN": {"on_each_member's_sign": {"agree": 2, "disagree": 0}, "on_each_pair's_order": {"agree": 1, "disagree": 0}, "mean_difference": -1.18, "mean_absolute_difference_as_percent_of_the_mean_size": 16.7, "mean_absolute_difference_in_changes_between_members_as_percent_of_their_mean_size": 22.4}, "HSE06 against r²SCAN": {"on_each_member's_sign": {"agree": 2, "disagree": 0}, "on_each_pair's_order": {"agree": 1, "disagree": 0}, "mean_difference": -0.145, "mean_absolute_difference_as_percent_of_the_mean_size": 2.0, "mean_absolute_difference_in_changes_between_members_as_percent_of_their_mean_size": 1.2}}}]}